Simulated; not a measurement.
{"formula": "BaCu2Se2", "space_group": "I4/mmm", "property": "spin–orbit splittings at the band edges", "method": {"name": "r²SCAN with spin–orbit coupling", "program": "dft", "known_error": "In our tests on 11 semiconductors with no atom heavier than tellurium, r²SCAN's split-off energies were typically 5% under the measured ones (in Carrier and Wei, arXiv:cond-mat/0403409), while its gaps are usually too narrow, and its spin splittings have had only one test against measurement (Sakano et al., arXiv:1205.3005)."}, "notes": ["The bands, and so the gap, were made self-consistent with spin–orbit coupling, with no atom moved.", "The crystal has an inversion, which with time reversal keeps every level twofold, so no band's spins are split.", "The remaining notes are on the crystal's structure and ground state.", "A real form can lie above another if it is made at high pressure or temperature. DFT can also misrank two forms, as r²SCAN puts rutile above anatase, and hcp Co above bcc.", "r²SCAN puts Cu's and Ag's filled d levels too high, so such a compound's gap is typically 0.6 to 1.1 eV too narrow, and can close."], "structure": {"cell": {"a": 4.038, "c": 13.185}, "sites": [["Ba", "2a", 0, 0, 0], ["Cu", "4d", 0, 0.5, 0.25], ["Se", "4e", 0, 0, 0.3621]], "relaxed_in": "r²SCAN", "starting_structure": "a measured one from the Crystallography Open Database"}, "values": {"r²SCAN_gap_without_the_coupling_eV": 0.69, "r²SCAN_gap_with_the_coupling_eV": 0.63, "valence_top_at": "Γ", "conduction_bottom_at": "Γ", "valence_split_off_energy_eV": 0.18, "valence_spin_splitting_meV": 0, "valence_spin_splitting_coefficient_α_eV_Å": 0, "conduction_spin_splitting_meV": 0, "conduction_spin_splitting_coefficient_α_eV_Å": 0}, "measured": ["Measured on Ba(CuSe)2 (Pnma): band gap 1.63 eV (diffuse reflectance)."], "ground_state": {"method": "r²SCAN", "program": "dft", "energy_above_hull_meV_per_atom": 28, "magnetic_order": "none"}, "notes_on_the_results": {"notes": ["Without the coupling, the valence edge at Γ has three levels within 12 meV. With it, the second pair of levels there lies 17 meV lower than the first, and the third 188 meV lower. That fits one threefold level which the crystal field has split, with a split-off energy of 179 meV, though the levels' orbitals weren't examined.", "Without the coupling, the conduction edge isn't a threefold level that lies clear of the other bands, so it gets no split-off energy.", "The remaining notes are on the crystal's structure and ground state.", "Another structure of this formula, a measured one (COD 1521194) in space group Pnma, lies 27 meV per atom below the crystal."]}, "run_times": {"this_property": ["r²SCAN+SOC single point with band energies (5 atoms, 147 k-points, with a search for the band edges over many further k-points): 8 s on 16 vCPUs (AMD EPYC)."]}}